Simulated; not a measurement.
{"formula": "Cd4Te3S", "space_group": "Pmn2_1", "property": "point defect", "of": {"defect": "S vacancy"}, "method": {"name": "HSE06 supercell at one k-point, with the atoms held where r²SCAN+rVV10 left them after a search in PBEsol, and corrected for its size", "program": "VASP 6.6.1, with our DFT code for the band gap and the permittivities, and pydefect 0.10.1 for the correction", "known_error": "Seven anion vacancies' levels were 0.5 eV from measured ones on average."}, "notes": ["Charges from +2 to −2 were calculated, in a supercell of 48 atoms whose images lie 10.7 Å apart. There, at one mean-value k-point, away from Γ, VASP relaxed 13 defect structures with PBEsol, and then, with r²SCAN+rVV10, the best at each charge that the defect held. A relaxation stops, often at its first step in the second functional, once it is predicted to gain under 4 meV more in the first or 8 meV in the second, and that gain is counted. One that runs out of steps may have up to 50 meV left. The size correction (after Kumagai and Oba) uses a static permittivity of 9.9 to 10.5 by axis.", "The remaining notes are on the crystal's structure and ground state.", "The gap in r²SCAN+rVV10 is typically 20 to 30% too narrow, by our tests.", "With spin–orbit coupling a gap in r²SCAN+rVV10 is usually too narrow, so it needn't be nearer the real one than the gap without."], "caution": "Some of these results are doubtful; see the notes after them.", "values": {"host_band_gap_eV": 1.64, "stable_charges": [2, 0], "transition_levels": [{"charges": "+2/0", "above_valence_band_eV": 0.78, "below_conduction_band_eV": 0.86}]}, "structure": {"cell": {"a": 8.967, "b": 7.758, "c": 7.35}, "sites": [["Cd", "2a", 0, 0.1373, 0], ["Cd", "2a", 0, 0.8262, 0.4629], ["Cd", "4b", 0.2339, 0.6756, 0.0019], ["Te", "2a", 0, 0.1593, 0.6167], ["Te", "4b", 0.248, 0.3298, 0.1184], ["S", "2a", 0, 0.8284, 0.1166]], "relaxed_in": "r²SCAN+rVV10", "starting_structure": "a calculated one from the Alexandria database"}, "ground_state": {"method": "r²SCAN+rVV10", "program": "our DFT code", "energy_above_hull_meV_per_atom": 14, "magnetic_order": "none"}, "notes_on_the_results": {"notes": ["VASP then ran HSE06 on five of the defect's structures and on the perfect cell, with the atoms held. Those are the states that were stable in r²SCAN or might become so, and the hybrid hasn't tested any other charge. The valence-band top is the perfect cell's highest level, moved by r²SCAN's step from its k-point to the true top, and the gap of 1.6 eV is HSE06's by our DFT code. These values leave out spin–orbit coupling, which narrows the ground state's gap by 0.19 eV.", "As the Fermi level rises through the gap, the defect's charge goes from +2 to 0. (+2/0) lies 0.78 eV above the valence-band top and 0.86 eV below the conduction-band bottom. It takes more than one electron at once (negative U), and there the charge +1 lies 0.58 eV higher. No negative state was found to be stable in the gap (though the crossing (0/−1) lies only 0.19 eV inside the conduction band).", "Counting from the valence-band top, the study from r²SCAN+rVV10's energies, in the same gap, has (+2/0) at 0.51 eV.", "At a charge of +2, its 4 nearest Cd (at first 2.55 Å away) move about 0.75 Å outwards. At a charge of 0, its 4 nearest Cd (at first 2.55 Å away) move about 0.45 Å inwards.", "Not every starting structure settled in the search for a distortion that traps an electron at a charge of +2, so a lower state at a charge of +1 may have been missed.", "The remaining notes are on the crystal's structure and ground state.", "The ground state's band edges weren't searched for again with spin–orbit coupling, so its gap with that may be too wide."]}, "run_times": {"this_property": ["Our DFT code, r²SCAN single point, 2 runs (16 atoms): 22 s (3×3×3 k-mesh) and 55 s (96 k-points) on 4 vCPUs (AMD EPYC).", "Our DFT code, r²SCAN single point with band energies (16 atoms, 3×3×3 k-mesh, bands at 57 k-points): 32 s on 16 vCPUs (AMD EPYC).", "Our DFT code, r²SCAN single point with band energies (16 atoms, 3×3×3 k-mesh, bands at 4 k-points): 27 s on 4 vCPUs (AMD EPYC).", "Our DFT code, HSE06 single point (16 atoms, 36 k-points): 2.6 min on 32 vCPUs (AMD EPYC).", "Our DFT code, r²SCAN single point with band energies (16 atoms, 54 k-points, bands at 4 k-points): 31 s on 4 vCPUs (AMD EPYC).", "Our DFT code, r²SCAN DFPT Γ-point phonons, permittivity and Born charges with their ground state (16 atoms, 54 k-points, 250-point k-mesh for the density and further k-points of its own for the field's response): 7.2 min on 16 vCPUs (AMD EPYC).", "pydefect, finite-size charge corrections, 21 runs: 2 to 4 s each on 4 vCPUs, summing to 45 s.", "Its runs, timed or not, include those on the perfect crystal, and the semilocal search for the defect's structures."]}}